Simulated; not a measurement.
{"formula": "Pd2ZrTe4", "space_group": "Cmcm", "property": "Bader charges", "method": {"name": "r²SCAN, with Bader's analysis of the density", "program": "our DFT code", "known_error": "In our tests on over 100 crystals, our DFT code's and VASP's mean charges of an element differed by 0.01 e in the median, and by about 0.3 e at most, in perchlorates, where our DFT code's match a calculation with all the electrons."}, "notes": ["Sites are numbered by element in the order of the structure's list, and are given only where an element's atoms differ by 0.05 e or more.", "A Bader charge is not an oxidation state: in a salt it's usually smaller, and in an alloy it also counts how the atoms share the space.", "Our own script averages the atoms' charges, and gives any maximum of the density on a bond between two like atoms of a non-metal or metalloid to those atoms.", "Electrons between the atoms, as in an electride, count as an atom's unless the density has a maximum there.", "The values leave out spin–orbit coupling."], "values": {"mean_charges_e": {"Pd": -0.09, "Zr": 1.68, "Te": -0.37}, "charges_of_unlike_sites_e": {"Te1": -0.02, "Te2": -0.5, "Te3": -0.49}, "mean_basin_volumes_Å3": {"Pd": 18.9, "Zr": 15.8, "Te": 29.9}}, "structure": {"cell": {"a": 3.915, "b": 13.515, "c": 13.094}, "sites": [["Pd", "8f", 0, 0.3669, 0.072], ["Zr", "4c", 0, 0.1203, 0.25], ["Te", "4a", 0, 0, 0], ["Te", "4c", 0, 0.4601, 0.25], ["Te", "8f", 0, 0.2844, 0.6131]], "relaxed_in": "r²SCAN", "starting_structure": "a calculated one from the Alexandria database"}, "ground_state": {"method": "r²SCAN", "program": "our DFT code", "energy_above_hull_meV_per_atom": 109, "magnetic_order": "none"}, "run_times": {"this_property": ["Our DFT code, r²SCAN single point with Bader charges (14 atoms, 324 k-points): 33 s on 16 vCPUs (Intel Xeon)."]}}